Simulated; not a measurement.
{"material": "amorphous Hf₉₅Zr₅ oxide", "family": "amorphous high-κ oxides", "design": {"base": "Hf", "second": "Zr", "second_percent": 5, "third": null, "third_percent": 0, "fourth": null, "fourth_percent": 0, "nitrogen": 0}, "nominal_atomic_percent": {"Hf": 31.67, "O": 66.67, "Zr": 1.67}, "method": "The learned potential PET-MAD-S 1.6 cooled 6 melts of about 99 atoms (starting temperature 4200 to 4500 K) at 93 to 290 K/ps, with its pressure corrected to DFT's, to 45% of their starting temperature, and then to 300 K in a few ps. r²SCAN+rVV10 then relaxed each glass's atoms and volume at 0 K. Springs kept the hot anions from pairing. So fast a quench leaves more disorder than a real glass has, and the composition may really crystallise or unmix. VASP then calculated the cells in r²SCAN+rVV10 at one k-point, without spin. A learned potential proposes how the ions follow a strain or a field, and directions in which it slides are pinned. That can leave one cell's modulus a fifth too high. The moduli are Voigt's averages, an upper bound. Neighbours are counted within 1.32 times the cation's usual distance to its three nearest anions, and their means are over the cations. The mean bond length averages each kind of bond's median. The formation energy is from the elements' crystals and molecules, with no correction. The electrons' responses are plain r²SCAN's. The spectrum is of independent electrons on a finer mesh, with the empty bands raised by HSE06's shift. Tauc's line is fitted where α is 30,000 to 200,000 per cm, and no gap is given where it ends well below the cells' lowest transitions. The index is at 633 nm, from ε∞ in a finite field, with that spectrum's dispersion.", "check_against_measurements": {"summary": "Against measurements on dense films and bulk glasses of oxides and oxynitrides, this method's mean error, and its root-mean-square error in a change, were: density 1% low and 5% (45 cases); Young's modulus 18% low and 21% (29 cases); index 1% high and 3% (34 cases); dielectric constant κ 3% low and 37% (76 cases); Tauc gap 13% low and 23% (31 cases, and 1 with no value). Over amorphous materials of all sorts, they were 1% high and 2% for 50 bond lengths, and 1% high and 13% for 53 coordination numbers. No formation energy or thermal conductivity was compared.", "properties": {"density": {"bar": "met", "least_change_taken_as_resolved": "12%"}, "Young's modulus": {"bar": "missed, with an error in a change of 21% (23% among films), against a bar of 11% and 64% for predicting no change", "least_change_taken_as_resolved": "26%"}, "refractive index": {"bar": "missed, with an error in a change of 4.1% among films, against a bar of 3.5% and 19% for predicting no change", "least_change_taken_as_resolved": "7%"}, "dielectric constant κ": {"bar": "missed, with an error in a change of 37% (45% among films), against a bar of 15% and 90% for predicting no change", "least_change_taken_as_resolved": "57%"}, "Tauc gap": {"bar": "missed, with an error in a change of 23%, against a bar of 9% and 39% for predicting no change", "least_change_taken_as_resolved": "26%"}, "mean bond length": {"bar": "missed, with an error in a change of 2.7% among films, against a bar of 2% and 22% for predicting no change", "least_change_taken_as_resolved": "4%"}, "mean coordination number": {"bar": "missed, with an error in a change of 13% (15% among films), against a bar of 10% and 69% for predicting no change", "least_change_taken_as_resolved": "17%"}}}, "density_g_per_cm3": {"mean": 9.328, "standard_error": 0.05, "cells": 6}, "youngs_modulus_gpa": {"mean": 145.289, "standard_error": 6.36, "cells": 6}, "refractive_index": {"mean": 2.104, "standard_error": 0.008, "cells": 4}, "static_dielectric_constant": {"mean": 19.274, "standard_error": 0.822, "cells": 4}, "tauc_gap_ev": {"mean": 5.415, "standard_error": 0.063, "cells": 4}, "mean_coordination": {"mean": 6.505, "standard_error": 0.077, "cells": 6}, "mean_bond_length_angstrom": {"mean": 2.107, "standard_error": 0.005, "cells": 6}, "formation_energy_ev_per_atom": {"mean": -3.728, "standard_error": 0.004, "cells": 6}, "neighbours": {"Hf": {"O": {"number": 6.495, "median_distance_angstrom": 2.106}}, "O": {"Hf": {"number": 3.083, "median_distance_angstrom": 2.106}, "Zr": {"number": 0.169, "median_distance_angstrom": 2.137}}, "Zr": {"O": {"number": 6.7, "median_distance_angstrom": 2.137}}}, "spectrum": {"note": "Near and below the gap it includes the defect states that so fast a quench leaves.", "photon_energy_ev": [4.4, 4.9, 5.4, 5.9, 6.4, 6.9, 7.4, 7.9, 8.4], "epsilon_2": [0.0, 0.0, 0.033, 0.311, 1.13, 2.467, 4.058, 5.139, 5.65]}, "notes_on_the_results": {"remarks": ["1 of the 6 melts showed Bragg peaks at first, and ended amorphous only when cooled again, faster.", "HSE06's highest filled and lowest empty levels at Γ, which may be a defect's, lie 5.12, 5.26, 5.24, 5.46 eV apart in the cells. It puts the six levels on each side of the gap 1.11 eV further apart, on average, than r²SCAN does.", "Tauc's line is fitted to the cells' mean r²SCAN spectrum of independent electrons, raised by that much, where α is 30,000 to 200,000 cm⁻¹. α first reaches 10,000 cm⁻¹ at 5.55 eV and 100,000 cm⁻¹ at 6.25 eV.", "The cells' own indices are 2.109, 2.087, 2.097, 2.124, and those cells' mean density is 9.336 g/cm³."]}, "run_times": ["melt and quench on the learned potential PET-MAD-S 1.6, 4 runs (99 atoms): 4,427 to 6,131 s each on 4 vCPUs (AMD EPYC).", "r²SCAN+rVV10 relaxation in VASP, 6 runs (99 atoms): 254 to 1,139 s each on 16 vCPUs (AMD EPYC, Intel Xeon).", "r²SCAN response to a field in VASP, 4 runs (99 atoms): 843 to 1,996 s each on 16 vCPUs (AMD EPYC, Intel Xeon).", "r²SCAN+rVV10 force constants in VASP, 4 runs (99 atoms): 534 to 1,005 s each on 16 vCPUs (AMD EPYC, Intel Xeon).", "r²SCAN+rVV10 elastic constants in VASP, 6 runs (99 atoms): 823 to 1,295 s each on 16 vCPUs (AMD EPYC, Intel Xeon).", "HSE06 levels in VASP, 4 runs (99 atoms): 173 to 1,068 s each on 16 vCPUs (AMD EPYC, Intel Xeon).", "r²SCAN optical spectrum in VASP, 4 runs (99 atoms): 512 to 818 s each on 16 vCPUs (AMD EPYC, Intel Xeon).", "melt and quench on the learned potential PET-MAD-S 1.6 (with VASP's single points, to correct its pressure), 2 runs (99 atoms): 7,315 to 7,684 s each on 4 vCPUs (AMD EPYC)."]}